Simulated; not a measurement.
{"series": "Core levels after adsorption of SiH3(NMe2) on the close-packed faces of bare metals", "what_changes": "the metal", "about": "These values are gathered from the members' own records, and the series may have further members that aren't given here. A pair of members is compared in the methods that have both. The methods disagree on it if two put it in opposite orders, each by more than any stated margin, and it's otherwise too close to tell if one is within that margin. Signs are counted likewise. A percentage is null where the mean size is within the margin. Agreement between methods doesn't show that they're right.", "quantities": [{"quantity": "Si 2p3/2 binding energy from the Fermi level, in eV", "methods_and_checks": ["Plane-wave PAW DFT in VASP 6.6.1, as the difference of total energies with and without a core hole, corrected on a surface for the hole's periodic images. Each functional takes the same structure, which r²SCAN+rVV10 in our DFT code relaxed, mostly from a learned potential's proposal. Each element's binding energies are tied to one measured line, so the functionals' agreement on their size shows little, and it's their changes between members that test them. The runs have a frozen core, and on our test molecules r²SCAN's 2p shifts of Al, Si, P and S were on average 6 to 7% larger than all-electron PySCF's, by up to 0.6 eV, and some metals' were off by as large a share or more. A small shift whose initial- and final-state parts nearly cancel can be off by a larger one. A member with unlike atoms of an element gives the sort that its note names. Unless the quantity names an element, that atom can be of another element from one member to the next, as the one that binds comes first. Outside metals each face has its own zero, its vacuum level, so a change of binding energy between faces includes that of their potentials, and spectra wouldn't show it as it stands. Members can differ in their site and coverage, and their own records have the known errors."], "members": [{"member": "bare Al(111)", "note": "2p3/2 of Si in SiH3(NMe2), bonded to 3 H and N; its sort is unchecked against measurements", "r²SCAN": 101.83, "RPBE": 101.73, "PBEsol": 101.65}, {"member": "bare Cu(111)", "note": "2p3/2 of Si in SiH3(NMe2), bonded to 3 H and N, and to 2 Cu of the surface; its sort is unchecked against measurements", "r²SCAN": 100.59, "RPBE": 100.59, "PBEsol": 100.58}, {"member": "bare Mo(110)", "note": "2p3/2 of Si in SiH3(NMe2), bonded to 3 H and N, and to 2 Mo of the surface; its sort is unchecked against measurements", "r²SCAN": 100.33, "RPBE": 100.35, "PBEsol": 100.34}], "agreement": {"margin": 0.1, "all methods": {"on_each_member's_sign": {"agree": 3, "disagree": 0}, "on_each_pair's_order": {"agree": 3, "disagree": 0}}, "RPBE against r²SCAN": {"on_each_member's_sign": {"agree": 3, "disagree": 0}, "on_each_pair's_order": {"agree": 3, "disagree": 0}, "mean_difference": -0.0267, "mean_absolute_difference_as_percent_of_the_mean_size": 0.0, "mean_absolute_difference_in_changes_between_members_as_percent_of_their_mean_size": 8.0}, "PBEsol against r²SCAN": {"on_each_member's_sign": {"agree": 3, "disagree": 0}, "on_each_pair's_order": {"agree": 3, "disagree": 0}, "mean_difference": -0.06, "mean_absolute_difference_as_percent_of_the_mean_size": 0.1, "mean_absolute_difference_in_changes_between_members_as_percent_of_their_mean_size": 12.7}}}, {"quantity": "shift from free SiH3(NMe2)'s Si bonded to 3 H and N, in eV", "methods_and_checks": ["Plane-wave PAW DFT in VASP 6.6.1, as the difference of total energies with and without a core hole, corrected on a surface for the hole's periodic images. Each functional takes the same structure, which r²SCAN+rVV10 in our DFT code relaxed, mostly from a learned potential's proposal. Each element's binding energies are tied to one measured line, so the functionals' agreement on their size shows little, and it's their changes between members that test them. The runs have a frozen core, and on our test molecules r²SCAN's 2p shifts of Al, Si, P and S were on average 6 to 7% larger than all-electron PySCF's, by up to 0.6 eV, and some metals' were off by as large a share or more. A small shift whose initial- and final-state parts nearly cancel can be off by a larger one. A member with unlike atoms of an element gives the sort that its note names. Unless the quantity names an element, that atom can be of another element from one member to the next, as the one that binds comes first. Outside metals each face has its own zero, its vacuum level, so a change of binding energy between faces includes that of their potentials, and spectra wouldn't show it as it stands. Members can differ in their site and coverage, and their own records have the known errors."], "members": [{"member": "bare Al(111)", "note": "2p3/2 of Si in SiH3(NMe2), bonded to 3 H and N; counted from free SiH3(NMe2)'s Si bonded to 3 H and N; its sort is unchecked against measurements", "r²SCAN": -0.81, "RPBE": -0.96, "PBEsol": -0.93}, {"member": "bare Cu(111)", "note": "2p3/2 of Si in SiH3(NMe2), bonded to 3 H and N, and to 2 Cu of the surface; counted from free SiH3(NMe2)'s Si bonded to 3 H and N; its sort is unchecked against measurements", "r²SCAN": -1.27, "RPBE": -1.45, "PBEsol": -1.18}, {"member": "bare Mo(110)", "note": "2p3/2 of Si in SiH3(NMe2), bonded to 3 H and N, and to 2 Mo of the surface; counted from free SiH3(NMe2)'s Si bonded to 3 H and N; its sort is unchecked against measurements", "r²SCAN": -1.75, "RPBE": -1.87, "PBEsol": -1.6}], "agreement": {"margin": 0.1, "all methods": {"on_each_member's_sign": {"agree": 3, "disagree": 0}, "on_each_pair's_order": {"agree": 3, "disagree": 0}}, "RPBE against r²SCAN": {"on_each_member's_sign": {"agree": 3, "disagree": 0}, "on_each_pair's_order": {"agree": 3, "disagree": 0}, "mean_difference": -0.15, "mean_absolute_difference_as_percent_of_the_mean_size": 11.7, "mean_absolute_difference_in_changes_between_members_as_percent_of_their_mean_size": 6.4}, "PBEsol against r²SCAN": {"on_each_member's_sign": {"agree": 3, "disagree": 0}, "on_each_pair's_order": {"agree": 3, "disagree": 0}, "mean_difference": 0.04, "mean_absolute_difference_as_percent_of_the_mean_size": 9.4, "mean_absolute_difference_in_changes_between_members_as_percent_of_their_mean_size": 28.7}}}, {"quantity": "N 1s binding energy from the Fermi level, in eV", "methods_and_checks": ["Plane-wave PAW DFT in VASP 6.6.1, as the difference of total energies with and without a core hole, corrected on a surface for the hole's periodic images. Each functional takes the same structure, which r²SCAN+rVV10 in our DFT code relaxed, mostly from a learned potential's proposal. Each element's binding energies are tied to one measured line, so the functionals' agreement on their size shows little, and it's their changes between members that test them. The runs have a frozen core, and on our test molecules r²SCAN's 2p shifts of Al, Si, P and S were on average 6 to 7% larger than all-electron PySCF's, by up to 0.6 eV, and some metals' were off by as large a share or more. A small shift whose initial- and final-state parts nearly cancel can be off by a larger one. A member with unlike atoms of an element gives the sort that its note names. Unless the quantity names an element, that atom can be of another element from one member to the next, as the one that binds comes first. Outside metals each face has its own zero, its vacuum level, so a change of binding energy between faces includes that of their potentials, and spectra wouldn't show it as it stands. Members can differ in their site and coverage, and their own records have the known errors."], "members": [{"member": "bare Al(111)", "note": "1s of N in SiH3(NMe2), bonded to 2 C and Si, and to Al of the surface; its sort is unchecked against measurements", "r²SCAN": 400.24, "RPBE": 400.18, "PBEsol": 400.28}, {"member": "bare Cu(111)", "note": "1s of N in SiH3(NMe2), bonded to 2 C and Si, and to Cu of the surface; its sort is unchecked against measurements", "r²SCAN": 398.94, "RPBE": 398.98, "PBEsol": 399.07}, {"member": "bare Mo(110)", "note": "1s of N in SiH3(NMe2), bonded to 2 C and Si, and to Mo of the surface; its sort is unchecked against measurements", "r²SCAN": 398.85, "RPBE": 398.88, "PBEsol": 399.0}], "agreement": {"margin": 0.1, "all methods": {"on_each_member's_sign": {"agree": 3, "disagree": 0}, "on_each_pair's_order": {"agree": 2, "disagree": 0, "too_close_to_tell": 1}}, "RPBE against r²SCAN": {"on_each_member's_sign": {"agree": 3, "disagree": 0}, "on_each_pair's_order": {"agree": 2, "disagree": 0, "too_close_to_tell": 1}, "mean_difference": 0.00333, "mean_absolute_difference_as_percent_of_the_mean_size": 0.0, "mean_absolute_difference_in_changes_between_members_as_percent_of_their_mean_size": 7.2}, "PBEsol against r²SCAN": {"on_each_member's_sign": {"agree": 3, "disagree": 0}, "on_each_pair's_order": {"agree": 2, "disagree": 0, "too_close_to_tell": 1}, "mean_difference": 0.107, "mean_absolute_difference_as_percent_of_the_mean_size": 0.0, "mean_absolute_difference_in_changes_between_members_as_percent_of_their_mean_size": 7.9}}}, {"quantity": "shift from free SiH3(NMe2)'s N bonded to 2 C and Si, in eV", "methods_and_checks": ["Plane-wave PAW DFT in VASP 6.6.1, as the difference of total energies with and without a core hole, corrected on a surface for the hole's periodic images. Each functional takes the same structure, which r²SCAN+rVV10 in our DFT code relaxed, mostly from a learned potential's proposal. Each element's binding energies are tied to one measured line, so the functionals' agreement on their size shows little, and it's their changes between members that test them. The runs have a frozen core, and on our test molecules r²SCAN's 2p shifts of Al, Si, P and S were on average 6 to 7% larger than all-electron PySCF's, by up to 0.6 eV, and some metals' were off by as large a share or more. A small shift whose initial- and final-state parts nearly cancel can be off by a larger one. A member with unlike atoms of an element gives the sort that its note names. Unless the quantity names an element, that atom can be of another element from one member to the next, as the one that binds comes first. Outside metals each face has its own zero, its vacuum level, so a change of binding energy between faces includes that of their potentials, and spectra wouldn't show it as it stands. Members can differ in their site and coverage, and their own records have the known errors."], "members": [{"member": "bare Al(111)", "note": "1s of N in SiH3(NMe2), bonded to 2 C and Si, and to Al of the surface; counted from free SiH3(NMe2)'s N bonded to 2 C and Si; its sort is unchecked against measurements", "r²SCAN": -0.03, "RPBE": -0.16, "PBEsol": -0.12}, {"member": "bare Cu(111)", "note": "1s of N in SiH3(NMe2), bonded to 2 C and Si, and to Cu of the surface; counted from free SiH3(NMe2)'s N bonded to 2 C and Si; its sort is unchecked against measurements", "r²SCAN": -0.55, "RPBE": -0.72, "PBEsol": -0.52}, {"member": "bare Mo(110)", "note": "1s of N in SiH3(NMe2), bonded to 2 C and Si, and to Mo of the surface; counted from free SiH3(NMe2)'s N bonded to 2 C and Si; its sort is unchecked against measurements", "r²SCAN": -0.86, "RPBE": -0.98, "PBEsol": -0.77}], "agreement": {"margin": 0.1, "all methods": {"on_each_member's_sign": {"agree": 2, "disagree": 0, "too_close_to_tell": 1}, "on_each_pair's_order": {"agree": 3, "disagree": 0}}, "RPBE against r²SCAN": {"on_each_member's_sign": {"agree": 2, "disagree": 0, "too_close_to_tell": 1}, "on_each_pair's_order": {"agree": 3, "disagree": 0}, "mean_difference": -0.14, "mean_absolute_difference_as_percent_of_the_mean_size": 29.2, "mean_absolute_difference_in_changes_between_members_as_percent_of_their_mean_size": 6.0}, "PBEsol against r²SCAN": {"on_each_member's_sign": {"agree": 2, "disagree": 0, "too_close_to_tell": 1}, "on_each_pair's_order": {"agree": 3, "disagree": 0}, "mean_difference": 0.01, "mean_absolute_difference_as_percent_of_the_mean_size": 14.6, "mean_absolute_difference_in_changes_between_members_as_percent_of_their_mean_size": 21.7}}}, {"quantity": "C 1s binding energy from the Fermi level, in eV", "methods_and_checks": ["Plane-wave PAW DFT in VASP 6.6.1, as the difference of total energies with and without a core hole, corrected on a surface for the hole's periodic images. Each functional takes the same structure, which r²SCAN+rVV10 in our DFT code relaxed, mostly from a learned potential's proposal. Each element's binding energies are tied to one measured line, so the functionals' agreement on their size shows little, and it's their changes between members that test them. The runs have a frozen core, and on our test molecules r²SCAN's 2p shifts of Al, Si, P and S were on average 6 to 7% larger than all-electron PySCF's, by up to 0.6 eV, and some metals' were off by as large a share or more. A small shift whose initial- and final-state parts nearly cancel can be off by a larger one. A member with unlike atoms of an element gives the sort that its note names. Unless the quantity names an element, that atom can be of another element from one member to the next, as the one that binds comes first. Outside metals each face has its own zero, its vacuum level, so a change of binding energy between faces includes that of their potentials, and spectra wouldn't show it as it stands. Members can differ in their site and coverage, and their own records have the known errors."], "members": [{"member": "bare Al(111)", "note": "1s of C in SiH3(NMe2), bonded to 3 H and N; its own record has a doubt; its sort is unchecked against measurements. With a hole in every cell the work function is under 2 eV, so the species probably draws too many electrons.", "r²SCAN": 286.53, "RPBE": 286.44, "PBEsol": 286.4}, {"member": "bare Cu(111)", "note": "1s of C in SiH3(NMe2), bonded to 3 H and N; its sort is unchecked against measurements", "r²SCAN": 285.7, "RPBE": 285.69, "PBEsol": 285.6}, {"member": "bare Mo(110)", "note": "1s of C in SiH3(NMe2), bonded to 3 H and N; its sort is unchecked against measurements", "r²SCAN": 285.51, "RPBE": 285.48, "PBEsol": 285.42}], "agreement": {"margin": 0.1, "all methods": {"on_each_member's_sign": {"agree": 3, "disagree": 0}, "on_each_pair's_order": {"agree": 3, "disagree": 0}}, "RPBE against r²SCAN": {"on_each_member's_sign": {"agree": 3, "disagree": 0}, "on_each_pair's_order": {"agree": 3, "disagree": 0}, "mean_difference": -0.0433, "mean_absolute_difference_as_percent_of_the_mean_size": 0.0, "mean_absolute_difference_in_changes_between_members_as_percent_of_their_mean_size": 7.8}, "PBEsol against r²SCAN": {"on_each_member's_sign": {"agree": 3, "disagree": 0}, "on_each_pair's_order": {"agree": 3, "disagree": 0}, "mean_difference": -0.107, "mean_absolute_difference_as_percent_of_the_mean_size": 0.0, "mean_absolute_difference_in_changes_between_members_as_percent_of_their_mean_size": 3.9}}}, {"quantity": "shift from free SiH3(NMe2)'s C bonded to 3 H and N, in eV", "methods_and_checks": ["Plane-wave PAW DFT in VASP 6.6.1, as the difference of total energies with and without a core hole, corrected on a surface for the hole's periodic images. Each functional takes the same structure, which r²SCAN+rVV10 in our DFT code relaxed, mostly from a learned potential's proposal. Each element's binding energies are tied to one measured line, so the functionals' agreement on their size shows little, and it's their changes between members that test them. The runs have a frozen core, and on our test molecules r²SCAN's 2p shifts of Al, Si, P and S were on average 6 to 7% larger than all-electron PySCF's, by up to 0.6 eV, and some metals' were off by as large a share or more. A small shift whose initial- and final-state parts nearly cancel can be off by a larger one. A member with unlike atoms of an element gives the sort that its note names. Unless the quantity names an element, that atom can be of another element from one member to the next, as the one that binds comes first. Outside metals each face has its own zero, its vacuum level, so a change of binding energy between faces includes that of their potentials, and spectra wouldn't show it as it stands. Members can differ in their site and coverage, and their own records have the known errors."], "members": [{"member": "bare Al(111)", "note": "1s of C in SiH3(NMe2), bonded to 3 H and N; counted from free SiH3(NMe2)'s C bonded to 3 H and N; its own record has a doubt; its sort is unchecked against measurements. With a hole in every cell the work function is under 2 eV, so the species probably draws too many electrons.", "r²SCAN": -0.95, "RPBE": -1.07, "PBEsol": -1.04}, {"member": "bare Cu(111)", "note": "1s of C in SiH3(NMe2), bonded to 3 H and N; counted from free SiH3(NMe2)'s C bonded to 3 H and N; its sort is unchecked against measurements", "r²SCAN": -0.99, "RPBE": -1.18, "PBEsol": -1.01}, {"member": "bare Mo(110)", "note": "1s of C in SiH3(NMe2), bonded to 3 H and N; counted from free SiH3(NMe2)'s C bonded to 3 H and N; its sort is unchecked against measurements", "r²SCAN": -1.4, "RPBE": -1.56, "PBEsol": -1.38}], "agreement": {"margin": 0.1, "all methods": {"on_each_member's_sign": {"agree": 3, "disagree": 0}, "on_each_pair's_order": {"agree": 2, "disagree": 0, "too_close_to_tell": 1}}, "RPBE against r²SCAN": {"on_each_member's_sign": {"agree": 3, "disagree": 0}, "on_each_pair's_order": {"agree": 2, "disagree": 0, "too_close_to_tell": 1}, "mean_difference": -0.157, "mean_absolute_difference_as_percent_of_the_mean_size": 14.1, "mean_absolute_difference_in_changes_between_members_as_percent_of_their_mean_size": 15.6}, "PBEsol against r²SCAN": {"on_each_member's_sign": {"agree": 3, "disagree": 0}, "on_each_pair's_order": {"agree": 2, "disagree": 0, "too_close_to_tell": 1}, "mean_difference": -0.03, "mean_absolute_difference_as_percent_of_the_mean_size": 3.9, "mean_absolute_difference_in_changes_between_members_as_percent_of_their_mean_size": 24.4}}}, {"quantity": "shift from the substrate's own line, of a surface atom that the species has changed, in eV", "methods_and_checks": ["Plane-wave PAW DFT in VASP 6.6.1, as the difference of total energies with and without a core hole, corrected on a surface for the hole's periodic images. Each functional takes the same structure, which r²SCAN+rVV10 in our DFT code relaxed, mostly from a learned potential's proposal. Each element's binding energies are tied to one measured line, so the functionals' agreement on their size shows little, and it's their changes between members that test them. The runs have a frozen core, and on our test molecules r²SCAN's 2p shifts of Al, Si, P and S were on average 6 to 7% larger than all-electron PySCF's, by up to 0.6 eV, and some metals' were off by as large a share or more. A small shift whose initial- and final-state parts nearly cancel can be off by a larger one. A member with unlike atoms of an element gives the sort that its note names. Unless the quantity names an element, that atom can be of another element from one member to the next, as the one that binds comes first. Outside metals each face has its own zero, its vacuum level, so a change of binding energy between faces includes that of their potentials, and spectra wouldn't show it as it stands. Members can differ in their site and coverage, and their own records have the known errors."], "members": [{"member": "bare Al(111)", "note": "2p3/2 of surface Al bonded to 6 Al, and to N of the species; its sort is unchecked against measurements", "r²SCAN": 0.45, "RPBE": 0.48, "PBEsol": 0.47}, {"member": "bare Cu(111)", "note": "2p3/2 of surface Cu bonded to 9 Cu, and to N of the species; its sort is unchecked against measurements", "r²SCAN": -0.19, "RPBE": -0.19, "PBEsol": -0.19}, {"member": "bare Mo(110)", "note": "3d5/2 of surface Mo bonded to 10 Mo, and to N of the species; its sort is unchecked against measurements", "r²SCAN": -0.05, "RPBE": -0.08, "PBEsol": -0.07}], "agreement": {"margin": 0.1, "all methods": {"on_each_member's_sign": {"agree": 2, "disagree": 0, "too_close_to_tell": 1}, "on_each_pair's_order": {"agree": 3, "disagree": 0}}, "RPBE against r²SCAN": {"on_each_member's_sign": {"agree": 2, "disagree": 0, "too_close_to_tell": 1}, "on_each_pair's_order": {"agree": 3, "disagree": 0}, "mean_difference": 0.0, "mean_absolute_difference_as_percent_of_the_mean_size": 8.7, "mean_absolute_difference_in_changes_between_members_as_percent_of_their_mean_size": 9.4}, "PBEsol against r²SCAN": {"on_each_member's_sign": {"agree": 2, "disagree": 0, "too_close_to_tell": 1}, "on_each_pair's_order": {"agree": 3, "disagree": 0}, "mean_difference": 0.0, "mean_absolute_difference_as_percent_of_the_mean_size": 5.8, "mean_absolute_difference_in_changes_between_members_as_percent_of_their_mean_size": 6.2}}}]}